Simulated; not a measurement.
{"formula": "Ca3Ag7Ge4", "space_group": "Imm2", "property": "relaxed structure and formation energy", "method": {"name": "r²SCAN", "program": "dft", "known_error": "On alloys and other crystals with few anions or none in our tests, it missed measured formation enthalpies by 0.05 eV per atom and volumes by 1.5% on average. Its competing phases and elements may have used any of our builds. Put on one zero, their energies agreed within 0.13 meV per atom in nine of ten, but about one magnetic run in fifty ended in another state."}, "notes": ["A learned potential took the relaxation's first steps, and DFT finished it. No distortion of lower symmetry was looked for, except any that an order of spins or orbitals brings, so the crystal may be unstable against one.", "The hull is built from a list of measured and predicted phases of these elements, in the same method. Most of those were relaxed by a learned potential and then loosely by DFT, which in a few left the potential's cell as it was.", "In our tests the cohesive energies of 22 transition metals missed by 0.4 eV per atom on average, and a compound carries its elements' errors in proportion.", "The states at the Fermi level are averaged over about 0.1 eV.", "A label such as Ca1 counts that element's sites, in the structure's order.", "The formation energy is relative to fcc Ca, fcc Ag and diamond Ge.", "Our list of phases has no other structure of this formula, so none was compared."], "structure": {"cell": {"a": 4.542, "b": 13.145, "c": 9.485}, "sites": [["Ca", "2a", 0, 0, 0], ["Ca", "4d", 0, 0.2981, 0.0142], ["Ag", "2a", 0, 0, 0.5224], ["Ag", "2b", 0, 0.5, 0.1924], ["Ag", "2b", 0, 0.5, 0.8336], ["Ag", "4d", 0, 0.1242, 0.279], ["Ag", "4d", 0, 0.3399, 0.3795], ["Ge", "4d", 0, 0.1437, 0.7338], ["Ge", "4d", 0, 0.3317, 0.6548]], "relaxed_in": "r²SCAN", "before_relaxation": {"source": "a guess, made by putting other elements into another crystal's structure, and relaxing or resizing it with learned potentials", "space_group": "Imm2", "cell": {"a": 4.551, "b": 13.066, "c": 9.539}, "sites": [["Ca", "2a", 0, 0, 0], ["Ca", "4d", 0, 0.2955, 0.0153], ["Ag", "2a", 0, 0, 0.5244], ["Ag", "2b", 0, 0.5, 0.188], ["Ag", "2b", 0, 0.5, 0.8371], ["Ag", "4d", 0, 0.1251, 0.2796], ["Ag", "4d", 0, 0.344, 0.3815], ["Ge", "4d", 0, 0.1446, 0.7332], ["Ge", "4d", 0, 0.3337, 0.6568]]}}, "values": {"formation_energy_eV_per_atom": -0.303, "energy_above_hull_meV_per_atom": 44, "cohesive_energy_eV_per_atom": 3.29, "band_gap_eV": 0.0, "states_at_fermi_level_per_eV_per_atom": 0.27, "unenhanced_sommerfeld_coefficient_mJ_per_K2_per_mol_of_atoms": 0.64, "density_g_per_cm3": 6.84, "volume_Å3_per_atom": 20.23, "magnetic_order": "none", "dimensions_of_bonding": 3, "is_polar": true, "nearest_neighbours_Å": {"Ge–Ge": 2.58, "Ag–Ge": 2.61, "Ag–Ag": 2.75, "Ca–Ag": 3.11, "Ca–Ge": 3.14}, "neighbours": {"Ca1": "6 Ag (2 at 3.11 and 4 at 3.30 Å) and 6 Ge (2 at 3.15 and 4 at 3.49 Å)", "Ca2": "6 Ge at 3.14 to 3.44 Å and 10 Ag at 3.15 to 3.51 Å", "Ag1": "2 Ge at 2.75 Å, 6 Ag (2 at 2.79, 2 at 2.83 and 2 at 2.89 Å) and 4 Ca at 3.49 Å", "Ag2": "5 Ag (2 at 2.75, 2 at 2.79 and 1 at 3.40 Å), 4 Ge at 2.98 Å and 2 Ca at 3.15 Å", "Ag3": "2 Ge at 2.79 Å, 7 Ag (4 at 2.84, 2 at 2.89 and 1 at 3.40 Å) and 2 Ca at 3.16 Å", "Ag4": "2 Ge at 2.62 Å, 5 Ag at 2.83 to 3.26 Å and 4 Ca (1 at 3.11, 2 at 3.34 and 1 at 3.40 Å)", "Ag5": "3 Ge (1 at 2.61 and 2 at 2.67 Å), 2 Ag at 2.75 and 2.99 Å and 5 Ca (2 at 3.18, 2 at 3.30 and 1 at 3.51 Å)", "Ge1": "1 Ge at 2.58 Å, 5 Ag (2 at 2.67, 1 at 2.75 and 2 at 2.98 Å) and 4 Ca (1 at 3.15, 2 at 3.18 and 1 at 3.35 Å)", "Ge2": "1 Ge at 2.58 Å, 4 Ag (1 at 2.61, 2 at 2.62 and 1 at 2.79 Å) and 5 Ca (2 at 3.14, 1 at 3.44 and 2 at 3.49 Å)"}, "shortest_distances_of_other_pairs_Å": {"Ca–Ca": 3.92}, "lowest_mixture_of_other_formulas": [{"formula": "CaAgGe", "space_group": "Pnma", "share_of_atoms": 0.429, "formation_energy_eV_per_atom": -0.531, "structure_is_from": "the Materials Project"}, {"formula": "Ag", "share_of_atoms": 0.357}, {"formula": "CaGe2", "space_group": "R-3m", "share_of_atoms": 0.214, "formation_energy_eV_per_atom": -0.56, "structure_is_from": "the Materials Project"}], "energy_above_that_mixture_meV_per_atom": 44}, "notes_on_the_results": {"notes": ["The relaxed crystal is itself among the listed phases, one built by analogy with a form of Ca₃Au₇Ge₄.", "No lower state came from starting with parallel spins."]}, "run_times": {"relaxation_and_ground_state": ["The learned potential PET-MAD, first guess at the structure, which DFT may not use (14 atoms): 13 s on 4 vCPUs (AMD EPYC).", "r²SCAN single point, 2 runs (14 atoms): 26 s (135 k-points, light settings) and 76 s (45 k-points, spin-polarised) on 4 vCPUs (Intel Xeon).", "r²SCAN single point, 3 runs (14 atoms): from 12 s to 15 s (both of those: 135 k-points, spin-polarised, light settings) on 16 vCPUs (AMD EPYC), summing to 41 s.", "r²SCAN relaxation, 2 runs (14 atoms): 15 s (135 k-points, 5 steps) and 33 s (324 k-points, 4 steps) on 16 vCPUs.", "r²SCAN single point with band energies (14 atoms, 189 k-points, bands at 135 k-points): 35 s on 16 vCPUs (AMD EPYC).", "Together these used 41 vCPU-minutes."]}}